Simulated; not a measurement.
{"formula": "Nb2FePd9", "space_group": "P4/mmm", "property": "electric field gradients and quadrupole couplings", "method": {"name": "r²SCAN", "program": "our DFT code", "known_error": "These runs use our DFT code's usual PAW data, as the ground state did."}, "notes": ["The gradients are for atoms at rest. Vzz is the tensor's principal value of largest size. A coupling is the size of eQVzz/h, for the isotope's tabulated quadrupole moment Q (Stone, IAEA, INDC(NDS)-0833, 2021). A site's number counts its element's sites in the structure's order.", "The remaining notes are on the crystal's structure and ground state.", "r²SCAN puts the magnetic metals Cr, Fe and Co too low in energy beside many of their compounds, so one that has been made can seem unstable, most of all where that element is among its competing phases.", "r²SCAN can give a metal moments that are too large, or that the real one lacks, and can choose the wrong order."], "caution": "Some of these results are doubtful; see the notes after them.", "values": {"sites": {"Nb": {"Vzz_1e21_V_per_m2": 0.78, "asymmetry": 0.66, "Vzz_axis": "along c", "isotope": "93Nb", "quadrupole_coupling_size_MHz": 6.06, "highest_NQR_line_MHz": 0.973}, "Fe": {"Vzz_1e21_V_per_m2": 13.2, "asymmetry": 0.08}, "Pd1": {"Vzz_1e21_V_per_m2": -5.95, "asymmetry": 0.16, "isotope": "105Pd", "quadrupole_coupling_size_MHz": 94.9, "highest_NQR_line_MHz": 28.3}, "Pd2": {"Vzz_1e21_V_per_m2": -7.32, "asymmetry": 0.01, "isotope": "105Pd", "quadrupole_coupling_size_MHz": 117, "highest_NQR_line_MHz": 35.0}, "Pd3": {"Vzz_1e21_V_per_m2": -7.96, "asymmetry": 0.03, "isotope": "105Pd", "quadrupole_coupling_size_MHz": 127, "highest_NQR_line_MHz": 38.1}, "Pd4": {"Vzz_1e21_V_per_m2": -8.23, "asymmetry": 0.15, "isotope": "105Pd", "quadrupole_coupling_size_MHz": 131, "highest_NQR_line_MHz": 39.2}}}, "structure": {"cell": {"a": 3.92, "c": 11.749}, "sites": [["Nb", "2g", 0, 0, 0.3249], ["Fe", "1a", 0, 0, 0], ["Pd", "1c", 0.5, 0.5, 0], ["Pd", "2e", 0, 0.5, 0.5], ["Pd", "2h", 0.5, 0.5, 0.3354], ["Pd", "4i", 0, 0.5, 0.1676]], "relaxed_in": "r²SCAN", "starting_structure": "a calculated one from the Alexandria database"}, "ground_state": {"method": "r²SCAN", "program": "our DFT code", "energy_above_hull_meV_per_atom": 27, "magnetic_order": "antiferromagnetic"}, "notes_on_the_results": {"notes": ["At Nb, a coarser mesh of k-points changes the gradient by 9%.", "The gradient at Pd1, Pd2, Pd3 and Pd4 is what is left of large parts that cancel. In our repeats of gradients over 0.3 × 10²¹ V/m² that passed our other checks, our DFT code's and VASP's sizes differed by over a quarter at 3 of 36 sites of Pd.", "At Fe, Pd1, Pd2, Pd3 and Pd4, a coarser mesh of k-points may change the gradient by up to a quarter, or by 0.04 × 10²¹ V/m² where it is small.", "The gradients are those of the magnetic state, whose order, uneven filling of the orbitals or slight distortion can give a site a gradient or an asymmetry that the structure's symmetry forbids. Where it makes a site's atoms differ, the largest is given. Vzz runs from −8.23 to −6.95 at Pd4. An NQR line leaves out the hyperfine field of that order, which would split it.", "The remaining notes are on the crystal's structure and ground state.", "In its magnetic order, a distortion strains the crystal by up to 0.4%, which is averaged out in the structure that is given."]}, "run_times": {"this_property": ["Our DFT code, r²SCAN single point with electric field gradients (24 atoms, 528 k-points, spin-polarised): 3.6 min on 16 vCPUs (Intel Xeon).", "Our DFT code, r²SCAN single point with electric field gradients on a coarser k-mesh as a check (24 atoms, 320 k-points, spin-polarised): 4.2 min on 16 vCPUs (Intel Xeon).", "Together these used 2.1 vCPU-hours."]}}